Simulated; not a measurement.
{"formula": "Sc3IrC4", "space_group": "Immm", "property": "Seebeck coefficient against doping and temperature", "of": {"carriers": "holes"}, "method": {"name": "Boltzmann equation at a constant relaxation time, on HSE06's bands with spin–orbit coupling, as our own script fitted them to its levels and r²SCAN's", "program": "The DFT code and BoltzTraP2 26.3.1", "known_error": "In our tests on five undoped semimetals at 300 K, it had the wrong sign in two, and missed the measured coefficients by 8 to 79 μV/K, while it gave another, Fe₂VAl, a false gap of about 1 eV. In later tests with the DFT code on ScAs and WSi₂, whose bands overlap by over 1 eV, it had the right signs, and missed their small coefficients by up to 7 μV/K. Our only test on a doped crystal whose bands overlap by over 0.1 eV in r²SCAN was Cu₃SbSe₄, which is really a semiconductor, and there it missed measured coefficients by up to 370 μV/K."}, "notes": ["Each mass is that of one parabolic band with as many holes and the same conductivity or Seebeck coefficient. Those are of the holes alone, and count the undoped crystal's own among them.", "The values without an axis are for grains of all orientations side by side.", "While one sign of carrier conducts, the coefficient depends on how the relaxation time changes with energy, and not on its length. The second set of values has scattering in proportion to the density of states, which in doped crystals missed measurements by more, nearly always falling short, and sometimes had the wrong sign. Among undoped semimetals it had the measured sign in CoSi, NbP, NbAs, TaAs and ScAs, but on r²SCAN's bands not in Fe₂VAl.", "Doping only moves the Fermi level in the static crystal's bands, which is crude at 10²¹ per cm³. Phonon drag and polarons are left out, and whether the crystal can be so doped or so heated isn't calculated.", "The remaining notes are on the crystal's structure and ground state.", "A measured crystal that otherwise matches it is reported with a distortion to a lower symmetry, which the calculated one lacks."], "caution": "Some of these results are doubtful; see the notes after them.", "structure": {"cell": {"a": 3.447, "b": 4.432, "c": 12.187}, "sites": [["Sc", "2a", 0, 0, 0], ["Sc", "4j", 0.5, 0, 0.3094], ["Ir", "2c", 0.5, 0.5, 0], ["C", "8l", 0, 0.3364, 0.3722]], "relaxed_in": "r²SCAN", "starting_structure": "a calculated one from the Materials Project"}, "values": {"seebeck_coefficient_microvolt_per_K": null}, "ground_state": {"method": "r²SCAN", "program": "dft", "energy_above_hull_meV_per_atom": 0, "magnetic_order": "none"}, "notes_on_the_results": {"notes": ["The interpolation misses further points by about 15 meV, which is more than our check allows. So the figures are only a guide, and aren't counted as this crystal's values.", "The bands are r²SCAN's, corrected by a fit to HSE06's own levels at 102 k-points. Near the edges the fit misses a point that is left out of it by about 25 meV, on average.", "The bands have an overlap of 1.63 eV, against an overlap of 1.28 eV in r²SCAN with spin–orbit coupling. A narrow gap or an overlap can change much with the method, and these results with it.", "Within 0.3 eV of their top, the valence bands have maxima at a point near k = (0.07, 0, 0) (2 valleys), at a point near k = (0.06, 0.23, 1) (4 valleys, 0.03 eV lower) and at a point near k = (0, 0.24, 0.81) (4 valleys, 0.04 eV lower). Here k is in the reciprocal axes of the conventional cell. Near the valence band's top the fit misses one of HSE06's own levels by 36 meV, so a valley there may be only the fit's, and the holes' masses and coefficients may be well off. Valleys with a barrier of under 15 meV between them count as one.", "BoltzTraP2 interpolated the bands from 685 k-points that symmetry leaves distinct, and misses further points in and around the overlap by about 15 meV.", "If the real crystal has a gap, even HSE06 may leave it too narrow or closed, since the structure was relaxed without one, which can move the bonds that set it.", "The undoped crystal's own electrons and holes change the coefficient by 10 μV/K or more up to 10²¹ per cm³ at 300 K, up to 10²¹ at 600 K and up to 10²¹ at 900 K, and the second set's often at heavier doping and lower temperature too. Those values hang on the overlap, and on giving electrons and holes the same relaxation time.", "The undoped values hang on the overlap, and the coefficient above all on the assumption that electrons and holes have the same relaxation time.", "The highest power factor is sought among the dopings of 10¹⁷ to 10²¹ per cm³ that give the coefficient the carriers' own sign, and leave the Fermi level within 0.5 eV of the overlap. At 300, 600 and 900 K it is still rising at one of those limits. At 300, 600 and 900 K its coefficient is under 100 μV/K in size, so the carriers' own conduction of heat would leave a poor thermoelectric."]}, "run_times": {"this_property": ["r²SCAN+SOC single point with band energies, 10 runs (8 atoms, 576 k-points): from 12 s (bands at 26 k-points) to 25 s (bands at 141 k-points) on 16 vCPUs (AMD EPYC), summing to 2.7 min.", "Gaussian-process model of a hybrid's correction to the bands, 5 runs: 1 to 2 s each on 4 vCPUs (AMD EPYC), summing to 9 s.", "HSE06+SOC single point with band energies, 4 runs (8 atoms, 64 k-points, light settings): from 5.3 min (bands at 20 k-points) to 6.8 min (bands at 25 k-points) on 16 vCPUs (AMD EPYC), summing to 23 min.", "BoltzTraP2, band interpolation and Boltzmann transport (8 atoms, 8 bands, 685 irreducible k-points): 36 s on 4 vCPUs (AMD EPYC).", "BoltzTraP2, band interpolation and search for valleys (8 atoms, 8 bands, 685 irreducible k-points): 30 s on 4 vCPUs (AMD EPYC).", "Together these used 7.0 vCPU-hours."]}}